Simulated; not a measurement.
{"formula": "Mg2CoNb2O8", "space_group": "C2/c", "property": "magnetic ground state among collinear orders", "method": {"name": "r²SCAN+U (U = 2.3 eV on Co)", "program": "dft", "known_error": "On oxides and halides with a U in our tests, it told rightly whether a magnet has a net moment or is an antiferromagnet in 158 of 184, missed measured ordered moments by 0.3 μB on average, and gave an order to 10 of 11 that really have none. Its competing phases and elements may have used any of our builds. Put on one zero, their energies agreed within 0.13 meV per atom in nine of ten, but about one magnetic run in fifty ended in another state."}, "notes": ["The moments are spins alone, and a site's is that within a sphere whose radius is about 0.4 of its atom's shortest bond.", "A label such as O1 counts that element's sites, in the structure's order.", "In our tests on oxides, the gap in r²SCAN with a U missed measured ones by 0.5 eV on average, and was about as often too wide as too narrow."], "caution": "Some of these results are doubtful; see the notes after them.", "values": {"magnetic_order": "ferromagnetic", "kind_of_order_is_decided_in_this_method": false, "net_moment_μB_per_formula_unit": 3.0, "magnetisation_T": 0.24, "site_moments_μB": {"Co": 2.61, "O1": 0.04}, "list_of_orders": [{"order": "spins opposed in none of the Co–Co pairs at 3.12 Å, all at 4.91 Å, all at 5.95 Å and half at 9.83 Å", "energy_meV_per_magnetic_atom": 0.0}, {"order": "spins opposed in none of the Co–Co pairs at 3.12 Å, none at 4.91 Å, none at 5.95 Å and all at 9.83 Å", "energy_meV_per_magnetic_atom": 0.0}, {"order": "parallel spins", "energy_meV_per_magnetic_atom": 0}, {"order": "spins opposed in half of the Co–Co pairs at 3.12 Å, half at 4.91 Å, none at 5.95 Å and none at 9.83 Å", "energy_meV_per_magnetic_atom": 1.3}, {"order": "spins opposed in all of the Co–Co pairs at 3.12 Å, all at 4.91 Å, none at 5.95 Å and all at 9.83 Å", "energy_meV_per_magnetic_atom": 3.6}]}, "structure": {"cell": {"a": 18.871, "b": 5.949, "c": 5.132, "beta": 90.56}, "sites": [["Mg", "8f", 0.2292, 0.1405, 0.253], ["Co", "4e", 0, 0.1486, 0.25], ["Nb", "8f", 0.1151, 0.3306, 0.7557], ["O", "8f", 0.0584, 0.1243, 0.9127], ["O", "8f", 0.0703, 0.3898, 0.4186], ["O", "8f", 0.1873, 0.3959, 0.042], ["O", "8f", 0.1904, 0.1453, 0.6146]], "relaxed_in": "r²SCAN+U (U = 2.3 eV on Co)", "starting_structure": "a calculated one from the Materials Project"}, "ground_state": {"method": "r²SCAN+U", "program": "dft", "energy_above_hull_meV_per_atom": 15}, "notes_on_the_results": {"notes": ["By their coarse meshes of k-points, the list's energies can be several meV off.", "The magnetic order is undecided, since the lowest states are too close to rank with confidence. One of them has opposed spins and no net moment, and the values are for another.", "This is the lowest state found from 11 collinear starts. The list's distances and energies, per Co, are from rougher runs with fewer k-points, on the structure relaxed from parallel spins. With the full k-points, and relaxed only where that promised a gain, the best other state lies within 0.1 meV per Co of it. The gap depends on the order: in r²SCAN+U and on the same k-points, another state, with opposed spins and no net moment, has a gap that is 0.09 eV wider. In the rougher runs, an opposed order at +1.4 meV per Co has a gap in r²SCAN+U that is 0.16 eV wider than parallel spins'. The list leaves out further states, from +1.3 up.", "The electrons with a U may settle in several states, and this is the lowest that a search found in this cell."]}}